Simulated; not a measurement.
{"step": "Ti(CH2)* → Ti* + CH2*", "face": "TiSi(210)", "about": "Part of a network of reactions for the thermal atomic layer deposition of TiSi on itself. The slab was cut from the crystal at rev-vdW-DF2's lattice (a = 6.520, b = 3.632, c = 4.994 Å), and is 8.2 Å thick, with its lowest 56% of atoms held and Si outermost. In rev-vdW-DF2 it had the lowest surface energy of 38 endings of 9 low-index faces that aren't polar, each in its smallest cell, at chemical potentials midway between those of the film's equilibria with its two neighbouring solids. In rev-vdW-DF2's tests of this slab with Cl, CO and an adatom, a finer k-mesh than the energies' moved an energy of adsorption by up to 0.005 eV (0.3%), a wider cell (where the site was the same) by 0.006 eV (0.4%), and more held layers by 0.03 eV (1.6%), where the percentages are of those energies' mean size.", "method": "Plane-wave PAW DFT in our DFT code. rev-vdW-DF2 made the structures and vibrations, from starts that learned potentials proposed, and r²SCAN+rVV10, optB88-vdW and RPBE are single points on those structures. optB88-vdW is close kin to rev-vdW-DF2, so their agreement shows little, and RPBE has no dispersion, so it binds large fragments too weakly. A star marks what is adsorbed. Each fragment is alone in its cell on a clean face, where a film that grows is crowded and rough. Energies are electronic, with no zero-point energy unless they say so. The slab is Ti32Si32, with its lowest 36 atoms held, in a cell of 0.97 nm² by 25 Å, with a dipole correction. Its k-mesh is 2×2 shifted for structures and 3×3 shifted for energies, which are extrapolated from a Gaussian smearing of 0.2 eV. Each energy had a search for lower electronic states. rev-vdW-DF2's also tested for a magnet, and the other methods have spin only where it found one. Wavenumbers are with the slab held still, so by the reduced mass the stretch of a bond to one of its atoms is too low, by up to about half where that atom is much the lighter. Reactants and products are each at their lowest found, and apart, from runs that aren't among those timed here. Atoms count as bonded within 1.22 times the sum of their covalent radii plus 0.1 Å, and hollows of different stacking aren't told apart.", "search": "The learned potential PET-MAD began 18 scans and 40 guesses with the bonds half made, and refined the lowest, which it also tried at 24 other places. Another learned potential climbed from 32 copies of the lowest tops. DFT tried 4 of the lowest paths, and a lower one may exist. Moves between sites and conformers are taken to be faster than the step. One calculator jumped between all these structures, which is the likely cause of any warning on its trajectory's energy.", "known_errors": ["Against 15 barriers of small molecules on Ru, Rh, Ir and NiAl, derived from measurements (three are those of functionals that match molecular beams, one of them RPBE), the mean absolute error was 0.41 eV (46% of the mean size) in rev-vdW-DF2, 0.50 (55%) in r²SCAN+rVV10, 0.35 (39%) in optB88-vdW and 0.16 (18%) in RPBE. On average rev-vdW-DF2 put the 7 from the gas 0.56 eV (77%) too low, the 5 splittings on the surface 0.29 eV (31%) too low and the 3 recombinations 0.28 eV (22%) too high. In rev-vdW-DF2, 29 differences between them of over 0.2 eV (0.87 on average) were 58% off, and 86% had the right sign. So rev-vdW-DF2 missed our pass mark (0.2 eV and 25%, with differences under 50% off and 85% right in sign). RPBE met it. Trends between faces are barely tested. No measured case had a halogen, a precursor or a large ligand, or was on Mo or a silicide.", "In all 26 whole reactions that were checked against tabulated enthalpies (of metal halides, carbonyls and RuO₄), all four methods put the way from the gaseous precursor to the film too far uphill, by a mean 1.6 to 1.9 eV a molecule (47% to 57% of the mean size). Their spread doesn't show this error, and how it's shared among the steps is unknown.", "A random 162 steps were searched again on PET-MAD alone, about three times as hard and from another seed. In rev-vdW-DF2 its top was over 0.1 eV lower (about 14% of a typical barrier) in 24, and that much higher in 11. Only 10 of the lower ones were converged saddles that lead to the products, and those were at most 0.5 eV lower.", "As a test of the program alone, VASP made r²SCAN+rVV10 single points on the same structures for 1099 steps of smaller fragments without spin. Its barriers differed from our DFT code's by a mean 0.004 eV (0.6% of their mean size), and by at most 0.03."], "outcome": "The top is a saddle that was converged on DFT's forces, with a negative curvature along its mode. DFT relaxations from its two sides gave the structures before and after it. Those could stop at 0.05 eV/Å, so either may be a shelf and no true minimum.", "top_above_the_reactants_eV": {"rev-vdW-DF2": 0.59, "r²SCAN+rVV10": 0.51, "optB88-vdW": 0.56, "RPBE": 0.53, "range": "0.08 eV, 15% of their mean size (0.08 eV without RPBE)"}, "reaction_energy_eV": {"rev-vdW-DF2": 0.35, "r²SCAN+rVV10": 0.28, "optB88-vdW": 0.34, "RPBE": 0.32, "range": "0.07 eV, 22% of their mean size (0.07 eV without RPBE)", "signs": "agree"}, "rates": {"about": "By transition-state theory, at kT/h over the highest in free energy of the top and the two sides, with no tunnelling, diffusion or count of equivalent paths. Where two fragments meet, a constant is per site, and is to be multiplied by both coverages. The adsorbate's atoms vibrate harmonically on a rigid slab, with imaginary modes and those under 50 cm⁻¹ raised to that, which understates the entropy of what is loosely bound.", "°C": [200, 300, 400], "forward": {"rev-vdW-DF2_zero_point_change_to_the_top_eV": -0.03, "rev-vdW-DF2_prefactor_over_the_top_at_300_°C_per_s": "2.0e+13", "log10_rate_constant_per_s": {"rev-vdW-DF2": [7.2, 8.4, 9.1], "r²SCAN+rVV10": [8.1, 9.0, 9.7], "optB88-vdW": [7.5, 8.6, 9.3], "RPBE": [7.9, 8.9, 9.6], "range": [0.9, 0.6, 0.6], "range_without_RPBE": [0.9, 0.6, 0.6]}}, "backward": {"rev-vdW-DF2_zero_point_change_to_the_top_eV": -0.03, "rev-vdW-DF2_prefactor_over_the_top_at_300_°C_per_s": "1.2e+13", "log10_rate_constant_per_s": {"rev-vdW-DF2": [10.8, 11.3, 11.6], "r²SCAN+rVV10": [10.9, 11.3, 11.6], "optB88-vdW": [10.9, 11.3, 11.6], "RPBE": [11.1, 11.5, 11.8], "range": [0.3, 0.2, 0.2], "range_without_RPBE": [0.1, 0.0, 0.0]}}}, "in_rev-vdW-DF2": {"apart": {"Ti(CH2)*": "Ti to 3 Si and 2 Ti; C to 1 Si and 2 Ti; H to 1 Ti", "Ti*": "Ti to 3 Si and 2 Ti", "CH2*": "C to 1 Si and 2 Ti"}, "along_the_path": {"before": {"eV_against_the_top_on_the_structures_mesh": -0.47, "parting_Ti1–C2_Å": 2.18, "bonded": "Ti to 2 Si and 4 Ti; C to 1 Si and 2 Ti"}, "top": {"eV_against_the_top_on_the_structures_mesh": 0.0, "parting_Ti1–C2_Å": 3.58, "bonded": "Ti to 3 Si and 3 Ti; C to 1 Si and 2 Ti"}, "after": {"eV_against_the_top_on_the_structures_mesh": -0.02, "parting_Ti1–C2_Å": 3.77, "bonded": "Ti to 3 Si and 2 Ti; C to 1 Si and 2 Ti"}}, "at_the_top": {"bonds_to_the_slab_Å": {"Ti1–Si(s)": [2.49, 2.94, 2.99], "Ti1–Ti(s)": [2.61, 2.66, 3.37], "C2–Si(s)": [1.92], "C2–Ti(s)": [2.18, 2.42]}, "own_bonds_Å": {"C2–H3": 1.12, "C2–H4": 1.1}, "bader_charge_e": -0.49, "bader_charges_e": {"Ti1": 0.68, "C2": -1.2, "H3": -0.01, "H4": 0.04}, "work_function_eV": {"clean": 4.59, "with_it": 3.74}, "d_band_centre_of_the_bonded_atoms_when_clean_eV": 1.05, "moment_of_the_cell_μB": 1.58, "largest_move_of_a_slab_atom_Å": 0.33, "wavenumbers_cm-1": "115i 82 106 195 244 341 502 626 730 1322 2789 2946", "structure_Å": "Ti1 0.00 0.00 1.22; C2 -3.18 1.65 1.07; H3 -3.54 0.67 1.45; H4 -2.85 2.22 1.96; Si(s) -1.17 0.06 -0.98; Ti(s) 1.12 1.25 -0.84; Ti(s) -1.72 2.43 -0.36; Ti(s) 0.54 -1.91 -0.48; Si(s) -2.00 -1.91 0.10; Si(s) 2.65 -0.63 0.09; Ti(s) -3.70 0.17 -0.77; Si(s) -4.50 2.57 0.04"}}, "run_times": ["a search for a fragment's poses with the learned potential PET-MAD (68 atoms): 150 s on 16 vCPUs (AMD EPYC).", "a search for a step's saddles with the learned potential PET-MAD (68 atoms): 940 s on 16 vCPUs (AMD EPYC).", "rev-vdW-DF2 search for a saddle and its ends in our DFT code, with the learned potential PET-MAD choosing the steps, 2 runs (68 atoms): 787 to 1,549 s each on 16 vCPUs (Intel Xeon).", "rev-vdW-DF2 relaxation of a slab in our DFT code (64 atoms): 52 s on 16 vCPUs (Intel Xeon).", "rev-vdW-DF2 single point on a slab in our DFT code, with a search for lower electronic states, 3 runs (64 to 68 atoms): 60 to 260 s each on 16 vCPUs (AMD EPYC, Intel Xeon).", "r²SCAN+rVV10 single point on a slab in our DFT code, with a search for lower electronic states, 2 runs (64 to 68 atoms): 346 to 867 s each on 16 vCPUs (Intel Xeon).", "optB88-vdW single point on a slab in our DFT code, with a search for lower electronic states, 2 runs (64 to 68 atoms): 72 to 258 s each on 16 vCPUs (Intel Xeon).", "RPBE single point on a slab in our DFT code, with a search for lower electronic states, 2 runs (64 to 68 atoms): 32 to 239 s each on 16 vCPUs (Intel Xeon).", "searches for saddles and their ends with a learned potential, and not DFT (68 atoms): 21 s on one shared H100.", "rev-vdW-DF2 force constants of an adsorbate by finite differences in our DFT code (68 atoms): 1,260 s on 16 vCPUs (Intel Xeon)."]}